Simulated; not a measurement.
{"formula": "Y2CuGe2O8", "space_group": "Cm", "property": "altermagnetism and spin splitting", "method": {"name": "r²SCAN+U (U = 3 eV on Cu)", "program": "dft", "known_error": "Its classing of a given order agreed with a second analysis for all 137 antiferromagnets in our tests, so it is as sure as the calculated order and structure."}, "notes": ["In the calculated order, spins are opposed in all of the Cu–Cu pairs at 4.92 Å and in none at 4.97 Å. The real crystal's pattern can be another.", "The remaining notes are on the crystal's structure and ground state.", "In our tests on ten oxides and oxychlorides of divalent Cu, the gap in r²SCAN with a U missed measured ones by 0.4 eV on average, and was from 1.0 too narrow to 0.4 too wide.", "r²SCAN+U can choose the wrong magnetic order, or give one to a crystal that really has none."], "caution": "Some of these results are doubtful; see the notes after them.", "values": {"is_altermagnet": false, "largest_spin_moment_within_a_sphere_μB": 0.68, "best_other_order_less_best_altermagnet_meV_per_magnetic_atom": -0.2}, "structure": {"cell": {"a": 9.49, "b": 15.013, "c": 5.099, "beta": 121.7}, "sites": [["Y", "4b", 0, 0.1191, 0], ["Y", "4b", 0.0027, 0.38, 0.4882], ["Cu", "4b", 0.2081, 0.2927, 0.1859], ["Ge", "2a", 0.245, 0, 0.7842], ["Ge", "2a", 0.741, 0, 0.1908], ["Ge", "4b", 0.2577, 0.2107, 0.7315], ["O", "2a", 0.0711, 0, 0.8215], ["O", "2a", 0.4154, 0, 0.1631], ["O", "2a", 0.5756, 0, 0.8015], ["O", "2a", 0.9169, 0, 0.1559], ["O", "4b", 0.0846, 0.2412, 0.3626], ["O", "4b", 0.2345, 0.4061, 0.3938], ["O", "4b", 0.2442, 0.0925, 0.5645], ["O", "4b", 0.2484, 0.1694, 0.0526], ["O", "4b", 0.2549, 0.328, 0.8852], ["O", "4b", 0.4413, 0.2339, 0.7371]], "relaxed_in": "r²SCAN+U (U = 3 eV on Cu)", "starting_structure": "a guess, made by putting other elements into another crystal's structure, and relaxing or resizing it with learned potentials"}, "ground_state": {"method": "r²SCAN+U", "program": "dft", "energy_above_hull_meV_per_atom": 3, "magnetic_order": "antiferromagnetic"}, "notes_on_the_results": {"notes": ["It isn't an altermagnet, since a translation takes one spin's atoms to the other's, which makes the two spins' bands the same at every k-point. Of the orders that were searched, the best altermagnet lies within 0.5 meV per Cu of it, which is too close to rank. That compares the best order of each sort on the structure and k-points of the search's rougher runs, and so leaves out what each gains by relaxing."]}}